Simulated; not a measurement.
{"formula": "Fe9Al15O32", "space_group": "C2", "property": "band gap", "method": {"name": "HSE06, without phonons or spin–orbit coupling", "program": "dft", "known_error": "In our tests on 44 magnetic insulators of 3d metals, HSE06 missed the measured gap, mostly an edge of absorption, by 0.7 eV on average, and was usually too wide."}, "notes": ["The remaining notes are on the crystal's structure and ground state.", "r²SCAN+U can choose the wrong magnetic order, or give one to a crystal that really has none.", "With a U, an order of the d orbitals can distort a crystal far more than it really does."], "values": {"band_gap_eV": 1.82, "gap_type": null, "least_direct_gap_eV": null, "sizes_of_the_largest_moments_within_atomic_spheres_μB": {"Fe": 4.01}}, "structure": {"cell": {"a": 10.041, "b": 5.774, "c": 19.167, "beta": 100.48}, "sites": [["Fe", "2a", 0, 0, 0], ["Fe", "4c", 0.0305, 0.5056, 0.095], ["Fe", "4c", 0.0337, 0.0064, 0.5928], ["Fe", "4c", 0.212, 0.0122, 0.157], ["Fe", "4c", 0.2229, 0.5134, 0.6563], ["Al", "2b", 0, 0.5054, 0.5], ["Al", "4c", 0.0064, 0.2648, 0.7495], ["Al", "4c", 0.0057, 0.7647, 0.7485], ["Al", "4c", 0.1218, 0.5099, 0.3754], ["Al", "4c", 0.1309, 0.0089, 0.8736], ["Al", "4c", 0.2439, 0.5154, 0.2506], ["Al", "4c", 0.2499, 0.2522, 0.0007], ["Al", "4c", 0.2497, 0.2559, 0.4995], ["O", "4c", 0.0375, 0.0139, 0.1929], ["O", "4c", 0.0474, 0.5144, 0.6906], ["O", "4c", 0.0596, 0.5162, 0.2001], ["O", "4c", 0.0726, 0.0154, 0.6983], ["O", "4c", 0.0736, 0.2876, 0.4415], ["O", "4c", 0.0736, 0.7269, 0.4425], ["O", "4c", 0.0796, 0.2279, 0.9388], ["O", "4c", 0.0808, 0.7805, 0.9367], ["O", "4c", 0.1709, 0.2945, 0.3085], ["O", "4c", 0.1707, 0.7322, 0.3099], ["O", "4c", 0.1823, 0.2309, 0.8084], ["O", "4c", 0.183, 0.7947, 0.807], ["O", "4c", 0.1851, 0.5046, 0.5509], ["O", "4c", 0.1913, 0.0001, 0.0522], ["O", "4c", 0.2028, 0.5032, 0.0579], ["O", "4c", 0.2092, 0.0069, 0.5591]], "relaxed_in": "r²SCAN+U (U = 2.5 eV on Fe)", "starting_structure": "a calculated one from the Materials Project"}, "ground_state": {"method": "r²SCAN+U", "program": "dft", "energy_above_hull_meV_per_atom": 5, "band_gap_eV": 1.27, "magnetic_order": "antiferromagnetic"}, "notes_on_the_results": {"notes": ["Whether the gap is direct is left open, since the calculated cell, of 112 atoms, is nearly 8 copies of a smaller one, whose bands it folds together.", "The remaining notes are on the crystal's structure and ground state.", "The crystal's relaxation began in space group C2/m with 56 atoms in the primitive cell, and didn't keep that symmetry."]}, "run_times": {"this_property": ["HSE06 single point with band energies (112 atoms, 6 k-points, bands at 2 k-points, spin-polarised): 7.5 min on 32 vCPUs (Intel Xeon)."]}}